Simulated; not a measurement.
{"formula": "NaCaVCl6", "space_group": "P-31c", "property": "relaxed structure and formation energy", "method": {"name": "r²SCAN+U+rVV10 (U = 1 eV on V)", "program": "dft", "known_error": "On oxides and halides with a U in our tests, it missed measured formation enthalpies by 0.03 eV per atom and volumes by 2% on average. Its competing phases and elements may have used any of our builds. Put on one zero, their energies agreed within 0.13 meV per atom in nine of ten, but about one magnetic run in fifty ended in another state."}, "notes": ["A learned potential took the relaxation's first steps, and DFT finished it. No distortion of lower symmetry was looked for, except any that an order of spins or orbitals brings, so the crystal may be unstable against one.", "The hull is built from a list of measured and predicted phases of these elements, in the same method. Most of those were relaxed by a learned potential and then loosely by DFT, which in a few left the potential's cell as it was.", "The energies of the metals with a U, and of O₂, F₂ and Cl₂, each have a shift that is fitted to measured formation enthalpies.", "The formation energy is relative to bcc Na, fcc Ca, V's fitted energy and Cl₂'s fitted energy.", "Our list of phases has no other structure of this formula, so none was compared.", "In our tests on five chlorides and bromides, the gap in r²SCAN with a U was up to 1.5 eV too narrow.", "r²SCAN+U+rVV10 can choose the wrong magnetic order, or give one to a crystal that really has none."], "caution": "Some of these results are doubtful; see the notes after them.", "values": {"formation_energy_eV_per_atom": -2.03, "energy_above_hull_meV_per_atom": 12, "band_gap_eV": 1.53, "gap_is_direct": false, "least_direct_gap_eV": 1.63, "density_g_per_cm3": 2.46, "volume_Å3_per_atom": 24.53, "magnetic_order": "ferromagnetic", "kind_of_order_is_decided_in_this_method": false, "net_moment_μB_per_formula_unit": 2.0, "dimensions_of_bonding": 3, "is_polar": false, "nearest_neighbours_Å": {"V–Cl": 2.4, "Ca–Cl": 2.71, "Na–Cl": 2.8}, "neighbours": {"Na": "6 Cl at 2.80 Å [NaCl₆ octahedron, angles 87 to 93°]", "Ca": "6 Cl at 2.71 Å [CaCl₆ octahedron, angles 77 to 96°]", "V": "6 Cl at 2.40 Å [VCl₆ octahedron]", "Cl": "1 V at 2.40 Å, 1 Ca at 2.71 Å and 1 Na at 2.80 Å"}, "shortest_distances_of_other_pairs_Å": {"Ca–V": 3.82}, "lowest_mixture_of_other_formulas": [{"formula": "VCl3", "space_group": "P-1", "share_of_atoms": 0.444, "formation_energy_eV_per_atom": -1.498, "structure_is_from": "the Materials Project"}, {"formula": "CaCl2", "space_group": "Pbca", "share_of_atoms": 0.333, "formation_energy_eV_per_atom": -2.734, "structure_is_by_analogy": true}, {"formula": "NaCl", "space_group": "Fm-3m", "share_of_atoms": 0.222, "formation_energy_eV_per_atom": -2.091, "structure_is_from": "the Materials Project"}], "energy_above_that_mixture_meV_per_atom": 12}, "structure": {"cell": {"a": 6.613, "c": 11.656}, "sites": [["Na", "2b", 0, 0, 0], ["Ca", "2c", "1/3", "2/3", 0.25], ["V", "2d", "2/3", "1/3", 0.25], ["Cl", "12i", 0.0364, 0.3714, 0.631]], "relaxed_in": "r²SCAN+U+rVV10 (U = 1 eV on V)", "before_relaxation": {"source": "a calculated one from the Alexandria database", "space_group": "P-31c", "cell": {"a": 6.684, "c": 12.199}, "sites": [["Na", "2b", 0, 0, 0], ["Ca", "2c", "1/3", "2/3", 0.25], ["V", "2d", "2/3", "1/3", 0.25], ["Cl", "12i", 0.0386, 0.3761, 0.6353]]}}, "notes_on_the_results": {"notes": ["The lowest orders that were compared lie within 1 meV per magnetic atom of each other, so in this method the crystal would order only below about 10 K, if at all, unless other pairs of spins couple more strongly.", "Through its 6 Cl, Na shares corners with 6 Ca and 6 V. Through its 6 Cl, Ca shares edges with 3 V, and corners with 6 Na. Through its 6 Cl, V shares edges with 3 Ca, and corners with 6 Na.", "The CaCl₂ in the mixture lies 10 meV per atom below a measured form, which is in space group Pnnm (COD 1011280).", "The magnetic order is undecided, since the lowest states are too close to rank with confidence.", "The gap depends on the order: in r²SCAN+U+rVV10 and on the same k-points, another state, with opposed spins and no net moment, has a gap that is 0.12 eV wider.", "Occupations of the d shells' natural orbitals, out of 1 for each spin, with U = 1 eV on V: V, majority 0.99 × 2, 0.28 × 2, 0.13 and minority 0.23 × 2, 0.09, 0.07 × 2.", "The electrons with a U may settle in several states, and this is the lowest that a search found in this cell.", "The band gap is indirect, from M to Γ. Both edges of the gap belong to the majority spin. The least direct gap within one spin lies at a point near k = (0.4, 0, 0). Here k is in the reciprocal axes of the conventional cell."]}, "run_times": {"relaxation_and_ground_state": ["The learned potential PET-OMat, first guess at the structure, which DFT may not use (18 atoms): 12 s on 4 vCPUs (Intel Xeon).", "r²SCAN+U+rVV10 single point, 7 runs (18 atoms): from 13 s (18 k-points, light settings) to 28 s (18 k-points, spin-polarised, light settings) on 4 vCPUs (Intel Xeon), summing to 2.5 min.", "r²SCAN+U+rVV10 single point, 6 runs (spin-polarised): from 6 s (36 atoms, 9 k-points, light settings) to 45 s (36 atoms, 72 k-points) on 16 vCPUs, summing to 2.5 min.", "r²SCAN+U+rVV10 search for the lowest filling of the orbitals, 2 runs (18 atoms, 12 k-points, spin-polarised, light settings): 25 s to 1.8 min each on 4 vCPUs (Intel Xeon).", "r²SCAN+U+rVV10 relaxation (18 atoms, 32 k-points, spin-polarised, 6 steps): 9 s on 16 vCPUs (AMD EPYC).", "r²SCAN+U+rVV10 single point with band energies, 2 runs (18 atoms, 144 k-points, spin-polarised): 17 s (bands at 39 k-points) and 34 s (bands at 38 k-points) on 16 vCPUs.", "Together these used 75 vCPU-minutes."]}}